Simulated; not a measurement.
{"formula": "Dy2MgGe2", "space_group": "P4/mbm", "property": "band gap", "method": {"name": "HSE06, without phonons or spin–orbit coupling", "program": "our DFT code", "known_error": "In our tests HSE06 closed several narrow gaps, of up to 0.3 eV, and an optical one of 0.75 eV. A zero can also be false where the real crystal has a lower symmetry."}, "notes": ["The remaining notes are on the crystal's structure and ground state.", "Dy is calculated as trivalent, with its 4f electrons held in the core, so their moment and levels are left out. Its PAW file is pslibrary's, regenerated with an added f projector that was set by agreement with VASP."], "values": {"band_gap_eV": 0.0}, "structure": {"cell": {"a": 7.241, "c": 4.223}, "sites": [["Dy", "4g", 0.1779, 0.6779, 0], ["Mg", "2b", 0, 0, 0.5], ["Ge", "4h", 0.3774, 0.8774, 0.5]], "relaxed_in": "r²SCAN", "starting_structure": "a calculated one from the Materials Project"}, "ground_state": {"method": "r²SCAN", "program": "our DFT code", "energy_above_hull_meV_per_atom": 0, "band_gap_eV": 0.0, "magnetic_order_without_4f_moments": "none"}, "run_times": {"this_property": ["Our DFT code, HSE06 single point with band energies (10 atoms, 64 k-points, bands at 5 k-points): 2.0 min on 16 vCPUs (AMD EPYC)."]}}